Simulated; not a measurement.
{"fragment": "Br", "formula": "Br", "face": "TiSi(210)", "about": "Part of a network of reactions for the thermal atomic layer deposition of TiSi on itself. The slab was cut from the crystal at rev-vdW-DF2's lattice (a = 6.520, b = 3.632, c = 4.994 Å), and is 8.2 Å thick, with its lowest 56% of atoms held and Si outermost. In rev-vdW-DF2 it had the lowest surface energy of 38 endings of 9 low-index faces that aren't polar, each in its smallest cell, at chemical potentials midway between those of the film's equilibria with its two neighbouring solids. In rev-vdW-DF2's tests of this slab with Cl, CO and an adatom, a finer k-mesh than the energies' moved an energy of adsorption by up to 0.005 eV (0.3%), a wider cell (where the site was the same) by 0.006 eV (0.4%), and more held layers by 0.03 eV (1.6%), where the percentages are of those energies' mean size.", "method": "Plane-wave PAW DFT. rev-vdW-DF2 made the structures and vibrations, from starts that learned potentials proposed, and r²SCAN+rVV10, optB88-vdW and RPBE are single points on those structures. optB88-vdW is close kin to rev-vdW-DF2, so their agreement shows little, and RPBE has no dispersion, so it binds large fragments too weakly. A star marks what is adsorbed. Each fragment is alone in its cell on a clean face, where a film that grows is crowded and rough. Energies are electronic, with no zero-point energy unless they say so. The slab is Ti32Si32, with its lowest 36 atoms held, in a cell of 0.97 nm² by 22.5 Å, with a dipole correction. Its k-mesh is 2×2 shifted for structures and 3×3 shifted for energies, which are extrapolated from a Gaussian smearing of 0.2 eV. Each energy had a search for lower electronic states. rev-vdW-DF2's also tested for a magnet, and the other methods have spin only where it found one. Free molecules and solids were relaxed in rev-vdW-DF2 too, in cells and meshes of their own, and each method has one cutoff for them and the slab. Atoms count as bonded within 1.22 times the sum of their covalent radii plus 0.1 Å, and hollows of different stacking aren't told apart. Wavenumbers are with the slab held still, so by the reduced mass the stretch of a bond to one of its atoms is too low, by up to about half where that atom is much the lighter.", "search": "The learned potential PET-MAD relaxed 32 starts, which were made by docking it at random sites. Another learned potential relaxed 48 more starts. DFT relaxed 3 of the proposed structures.", "known_errors": ["Against 9 binding energies of H, O and small molecules on Ru, Rh and Ir, derived from measurements, the mean absolute error was 0.33 eV (29% of the mean size) in rev-vdW-DF2, 0.49 (43%) in r²SCAN+rVV10, 0.33 (29%) in optB88-vdW and 0.29 (25%) in RPBE. In rev-vdW-DF2, all of them were too strong. RPBE's error is mostly that of NH₃ and two alkanes, which it binds too weakly or not at all. In rev-vdW-DF2, 7 differences between them of over 0.2 eV (0.61 on average) were 25% off, and 100% had the right sign. So rev-vdW-DF2 missed our pass mark (0.2 eV and 25%, with differences under 50% off and 85% right in sign). Trends between faces are barely tested. No measured case had a halogen, a precursor or a large ligand, or was on Mo or a compound.", "A random 75 early fragments were searched again, about three times as hard and from another seed. In rev-vdW-DF2 that found a state over 0.1 eV lower (3% of a mean formation energy) in 6 of them, by at most 0.8 eV. The larger ones among them had had about 50 to 65 starts on PET-MAD, where later ones have 112."], "adsorption_energy_eV": {"reaction": "Br(g) → Br*", "unpaired_electrons_in_the_gas": 1, "rev-vdW-DF2": -3.24, "r²SCAN+rVV10": -3.28, "optB88-vdW": -3.27, "RPBE": -2.78, "range": "0.50 eV, 16% of their mean size (0.04 eV without RPBE)", "signs": "agree"}, "formation_energy_eV": {"reaction": "HBr(g) → Br* + 0.5 H2(g)", "rev-vdW-DF2": -1.55, "r²SCAN+rVV10": -1.59, "optB88-vdW": -1.65, "RPBE": -1.18, "range": "0.47 eV, 31% of their mean size (0.10 eV without RPBE)", "signs": "agree"}, "desorption": {"about": "Whole, by detailed balance with an ideal gas, assuming that every collision sticks with no barrier, on 15 sites a nm². It may react sooner. The adsorbate's atoms vibrate harmonically on a rigid slab, with imaginary modes and those under 50 cm⁻¹ raised to that, which understates the entropy of what is loosely bound.", "°C": [200, 300, 400], "rev-vdW-DF2_zero_point_change_on_adsorbing_eV": 0.02, "free_energy_of_adsorption_at_10_Pa_eV": {"rev-vdW-DF2": [-2.27, -2.07, -1.87], "r²SCAN+rVV10": [-2.31, -2.11, -1.91], "optB88-vdW": [-2.3, -2.1, -1.9], "RPBE": [-1.8, -1.6, -1.4]}, "log10_rate_constant_per_s": {"rev-vdW-DF2": [-20.2, -14.3, -10.1], "r²SCAN+rVV10": [-20.6, -14.6, -10.4], "optB88-vdW": [-20.6, -14.6, -10.4], "RPBE": [-15.3, -10.2, -6.6], "range": [5.3, 4.4, 3.8], "range_without_RPBE": [0.4, 0.3, 0.3]}}, "in_rev-vdW-DF2": {"bonded": "Br to 1 Ti", "bonds_to_the_slab_Å": {"Br1–Ti(s)": [2.41]}, "bader_charge_e": -0.53, "work_function_eV": {"clean": 4.59, "with_it": 5.05}, "d_band_centre_of_the_bonded_atoms_when_clean_eV": 0.99, "largest_move_of_a_slab_atom_Å": 0.3, "wavenumbers_cm-1": "35 45 178", "poses_and_their_eV_above_it_on_the_structures_mesh": [["Br to 1 Ti", 0.0], ["Br to 2 Ti", 0.09], ["Br to 2 Ti", 0.28]], "structure_Å": "Br1 0.00 0.00 2.27; Ti(s) -0.01 0.32 -0.12"}, "run_times": ["a search for a fragment's poses with the learned potential PET-MAD (65 atoms): 48 s on 16 vCPUs (AMD EPYC).", "relaxations with a learned potential, and not DFT (65 atoms): 5 s on one shared H100.", "rev-vdW-DF2 relaxation of a slab, 4 runs (64 to 65 atoms): 52 to 102 s each on 16 vCPUs (Intel Xeon).", "rev-vdW-DF2 single point on a slab, with a search for lower electronic states, 4 runs (64 to 65 atoms): 15 to 281 s each on 16 vCPUs (AMD EPYC, Intel Xeon).", "r²SCAN+rVV10 single point on a slab, with a search for lower electronic states, 2 runs (64 to 65 atoms): 68 to 273 s each on 16 vCPUs (AMD EPYC, Intel Xeon).", "optB88-vdW single point on a slab, with a search for lower electronic states, 2 runs (64 to 65 atoms): 37 to 68 s each on 16 vCPUs (Intel Xeon).", "RPBE single point on a slab, with a search for lower electronic states, 2 runs (64 to 65 atoms): 19 to 58 s each on 16 vCPUs (AMD EPYC, Intel Xeon).", "rev-vdW-DF2 force constants of an adsorbate by finite differences in the DFT code (65 atoms): 45 s on 16 vCPUs (AMD EPYC)."]}